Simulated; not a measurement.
{"material": "KTaO₃/KNbO₃ on KTaO₃(001)", "family": "junctions of perovskite oxides", "design": {"substrate": "KTaO3", "face": "001", "first": "KTaO3", "second": "KNbO3"}, "junction": "KTaO₃/KNbO₃ on KTaO₃(001)", "structure": "perovskite", "substrate": "KTaO₃", "face": "(001)", "method": {"program": "dft", "version": "0.2.0 for most permittivities and relaxations of superlattices", "settings": "PAW at 520 eV. Each layer is relaxed in r²SCAN as a strained bulk crystal. Its band edges are those of a dielectric-dependent hybrid, which is PBE0 with its share of exact exchange set once to the inverse of the layer's electronic permittivity in r²SCAN. r²SCAN adds the shifts from a finer k-mesh and from spin–orbit coupling. The potentials at the atoms of an r²SCAN superlattice line up the two layers, whose middles are held while the interfaces relax, and the barriers are the mean of its two interfaces'."}, "check_against_measurements": {"summary": "The barrier for holes was compared with five measured junctions (Schafranek et al., 2011; Treske et al., 2015; Baniecki et al., 2017; Kim et al., 2019; Hoffmann et al., 2026), which are too few for a verdict. Two of the five are photoemission values that their authors think 0.3 and 0.4 eV too small, and two more junctions were left out since laboratories disagree. Its mean error was 0.58 eV in a value, more than the measured values' mean size of 0.34 eV, and 0.43 eV in a change between two junctions, which beats predicting no change (0.73 eV) only through one of the five. Two barriers calculated as 1.1 eV were measured as 0.16 and 0.30 eV, and one calculated as −0.54 eV as 0.15 eV. HSE06, which hadn't been chosen beforehand, did better on the same five, with 0.37 eV in a value and 0.16 eV in a change. The barrier for electrons did worse than predicting no change, with a mean error of 1.2 eV on six junctions, whose values were derived from valence offsets and gaps, or from tunnelling fits that their authors call underestimates (Kim et al., 2017 and 2019; Cho et al., 2021). Alloys and the gaps are unchecked.", "properties": {"barrier for holes": {"bar": "missed, with too few cases, an error in a change of 0.43 eV, against a bar of 0.35 and 0.73 for predicting no change, and an error in a value of 0.58 eV, against a bar of 0.17", "least_change_taken_as_resolved": "0.75 eV"}}, "failed": {"barrier for electrons": "an error in a change of 0.83 eV, against a bar of 0.13 and 0.27 for predicting no change"}}, "warnings": "An alloy is one small ordered cell, the interfaces are undoped, and the atoms don't vibrate. Whether a layer could be grown, or would relax its strain, separate or take another structure, is untested. Each bulk layer keeps a centre of inversion, so a ferroelectric is calculated unpolarised. The superlattice's free planes can polarise. In five junctions with a titanate, barring their moves in the plane changed the r²SCAN line-up by up to 0.05 eV. Relaxed in the DFT code's r²SCAN, eleven alloys' lattice constants lay from 0.1% below to 0.8% above the interpolated ones, so an alloy's strains can be out by that much. Two B cations in equal amounts are in rock-salt order, whose gap may be far from a random alloy's. The layers share an AO plane at one interface and a BO₂ plane at the other, and the barriers are the mean of the two. Those planes leave no charge even where the cations' valences differ, so any electron gas is left out.", "definitions": "The barrier for electrons is the second layer's conduction edge less the first's, and that for holes is the first's valence edge less the second's. Of the four methods, the last is the result, and the only one that the check against measurements speaks of. The substrate only sets the lattice in the plane. Strain is positive under tension, against a lattice that in an alloy is interpolated linearly between calculated ones.", "barriers_from_the_first_layer_into_the_second_eV": {"r²SCAN": {"electrons": -0.635, "holes": -0.04}, "HSE06": {"electrons": -0.709, "holes": -0.037}, "dielectric-dependent hybrid": {"electrons": -0.771, "holes": -0.204}, "that hybrid with spin–orbit coupling": {"electrons": -0.663, "holes": -0.21}}, "calculated_alignment": "straddling (type I)", "layers": [{"material": "KTaO₃", "is_an_ordered_model_of_an_alloy": false, "strains_along_the_cell_vectors_in_the_plane_percent": [0.0, 0.0], "principal_strains_in_the_plane_percent": [0.0, 0.0], "strain_along_the_growth_percent": -0.0, "mean_bonds_A": {"Ta–O": 1.995}, "mean_B_O_B_angles_degrees": {"in the plane": 180.0, "across the plane": 180.0}, "electronic_permittivity_r2scan": 4.91, "share_of_exact_exchange": 0.204, "orbitals_of_the_edges_r2scan": {"valence": {"O 2p": 1.0}, "conduction": {"Ta 5d": 1.0}}, "gap_eV": {"r²SCAN": 2.626, "HSE06": 3.579, "dielectric-dependent hybrid": 3.922, "that hybrid with spin–orbit coupling": 3.775}, "structure_before_relaxing_A": {"symbols": ["O", "O", "O", "O", "O", "O", "O", "O", "O", "O", "O", "O", "Ta", "Ta", "Ta", "Ta", "K", "K", "K", "K"], "cell": [[5.643, 0.0, 0.0], [0.0, 5.643, 0.0], [0.0, 0.0, 7.98]], "positions": [[1.269675, 1.551825, -0.19951], [4.091175, 1.269675, 0.19951], [1.551825, 4.373325, -0.19951], [4.373325, 4.091175, 0.19951], [0.282136, 0.0, 1.995], [2.539364, 2.8215, 1.995], [1.269675, 1.551825, 4.18951], [4.091175, 1.269675, 3.79049], [1.551825, 4.373325, 4.18951], [4.373325, 4.091175, 3.79049], [-0.282136, 0.0, 5.985], [3.103636, 2.8215, 5.985], [0.0, 0.0, 0.0], [2.8215, 2.8215, 0.0], [0.0, 0.0, 3.99], [2.8215, 2.8215, 3.99], [2.8215, 0.0, 1.995], [0.0, 2.8215, 1.995], [2.8215, 0.0, 5.985], [0.0, 2.8215, 5.985]]}, "structure_after_relaxing_A": {"symbols": ["O", "O", "O", "O", "O", "O", "O", "O", "O", "O", "O", "O", "Ta", "Ta", "Ta", "Ta", "K", "K", "K", "K"], "cell": [[5.643, 0.0, 0.0], [0.0, 5.643, 0.0], [0.0, 0.0, 7.979833]], "positions": [[1.410542, 1.410984, 7.979311], [4.232042, 1.410516, 0.000522], [1.410958, 4.232484, 7.979311], [4.232458, 4.232016, 0.000522], [0.000791, -5.2e-05, 1.994958], [2.820709, 2.821448, 1.994958], [1.410542, 1.410984, 3.990439], [4.232042, 1.410516, 3.989395], [1.410958, 4.232484, 3.990439], [4.232458, 4.232016, 3.989395], [5.642209, 5.2e-05, 5.984875], [2.822291, 2.821552, 5.984875], [0.0, -0.0, 0.0], [2.8215, 2.8215, 0.0], [0.0, -0.0, 3.989917], [2.8215, 2.8215, 3.989917], [2.821659, -0.000217, 1.994958], [-0.000159, 2.821283, 1.994958], [2.821341, 0.000217, 5.984875], [0.000159, 2.821717, 5.984875]]}}, {"material": "KNbO₃", "is_an_ordered_model_of_an_alloy": false, "strains_along_the_cell_vectors_in_the_plane_percent": [-0.16, -0.16], "principal_strains_in_the_plane_percent": [-0.16, -0.16], "strain_along_the_growth_percent": 0.06, "mean_bonds_A": {"Nb–O": 1.996}, "mean_B_O_B_angles_degrees": {"in the plane": 180.0, "across the plane": 180.0}, "electronic_permittivity_r2scan": 5.73, "share_of_exact_exchange": 0.175, "orbitals_of_the_edges_r2scan": {"valence": {"O 2p": 1.0}, "conduction": {"Nb 4d": 1.0}}, "gap_eV": {"r²SCAN": 1.952, "HSE06": 2.834, "dielectric-dependent hybrid": 2.947, "that hybrid with spin–orbit coupling": 2.902}, "structure_before_relaxing_A": {"symbols": ["O", "O", "O", "O", "O", "O", "O", "O", "O", "O", "O", "O", "Nb", "Nb", "Nb", "Nb", "K", "K", "K", "K"], "cell": [[5.643, 0.0, 0.0], [0.0, 5.643, 0.0], [0.0, 0.0, 7.999645]], "positions": [[1.269675, 1.551825, -0.20002], [4.091175, 1.269675, 0.20002], [1.551825, 4.373325, -0.20002], [4.373325, 4.091175, 0.20002], [0.28211, 0.0, 1.999911], [2.53939, 2.8215, 1.999911], [1.269675, 1.551825, 4.199842], [4.091175, 1.269675, 3.799803], [1.551825, 4.373325, 4.199842], [4.373325, 4.091175, 3.799803], [-0.28211, 0.0, 5.999734], [3.10361, 2.8215, 5.999734], [0.0, 0.0, 0.0], [2.8215, 2.8215, 0.0], [0.0, 0.0, 3.999823], [2.8215, 2.8215, 3.999823], [2.8215, 0.0, 1.999911], [0.0, 2.8215, 1.999911], [2.8215, 0.0, 5.999734], [0.0, 2.8215, 5.999734]]}, "structure_after_relaxing_A": {"symbols": ["O", "O", "O", "O", "O", "O", "O", "O", "O", "O", "O", "O", "Nb", "Nb", "Nb", "Nb", "K", "K", "K", "K"], "cell": [[5.643, 0.0, 0.0], [0.0, 5.643, 0.0], [0.0, 0.0, 7.997081]], "positions": [[1.410723, 1.410778, 7.997016], [4.232223, 1.410722, 6.5e-05], [1.410777, 4.232278, 7.997016], [4.232277, 4.232222, 6.5e-05], [0.000109, 3e-06, 1.99927], [2.821391, 2.821503, 1.99927], [1.410723, 1.410778, 3.998606], [4.232223, 1.410722, 3.998476], [1.410777, 4.232278, 3.998606], [4.232277, 4.232222, 3.998476], [5.642891, -3e-06, 5.997811], [2.821609, 2.821497, 5.997811], [0.0, 0.0, 0.0], [2.8215, 2.8215, 0.0], [0.0, 0.0, 3.998541], [2.8215, 2.8215, 3.998541], [2.821574, 6e-06, 1.99927], [-7.4e-05, 2.821506, 1.99927], [2.821426, -6e-06, 5.997811], [7.4e-05, 2.821494, 5.997811]]}}], "superlattice": {"thicknesses_A": {"KNbO₃": 22.0, "KTaO₃": 25.9}, "atoms_held": [1, 3, 6, 8, 11, 14, 17, 20, 23, 26, 29, 31, 34, 36, 39, 42, 45, 48, 51, 53, 56, 59, 63, 66, 70, 73, 76, 79, 82, 85, 89, 92, 95, 98, 102, 105, 108, 111, 115, 118], "structure_before_relaxing_A": {"symbols": ["O", "O", "O", "O", "O", "O", "O", "O", "O", "O", "O", "O", "O", "O", "O", "O", "O", "O", "O", "O", "O", "O", "O", "O", "O", "O", "O", "O", "O", "O", "O", "O", "O", "Nb", "Nb", "Nb", "Nb", "Nb", "Nb", "Nb", "Nb", "Nb", "Nb", "Nb", "K", "K", "K", "K", "K", "K", "K", "K", "K", "K", "K", "O", "O", "O", "O", "O", "O", "O", "O", "O", "O", "O", "O", "O", "O", "O", "O", "O", "O", "O", "O", "O", "O", "O", "O", "O", "O", "O", "O", "O", "O", "O", "O", "O", "O", "O", "O", "O", "O", "O", "Ta", "Ta", "Ta", "Ta", "Ta", "Ta", "Ta", "Ta", "Ta", "Ta", "Ta", "Ta", "Ta", "K", "K", "K", "K", "K", "K", "K", "K", "K", "K", "K", "K", "K"], "cell": [[5.643, 0.0, 0.0], [0.0, 5.643, 0.0], [0.0, 0.0, 47.92643]], "positions": [[1.410723, 1.410778, 47.926365], [1.410723, 1.410778, 7.997016], [1.410723, 1.410778, 15.994097], [4.232223, 1.410722, 7.997146], [4.232223, 1.410722, 15.994227], [1.410777, 4.232278, 47.926365], [1.410777, 4.232278, 7.997016], [1.410777, 4.232278, 15.994097], [4.232277, 4.232222, 7.997146], [4.232277, 4.232222, 15.994227], [0.000109, 3e-06, 1.99927], [0.000109, 3e-06, 9.996351], [0.000109, 3e-06, 17.993432], [2.821391, 2.821503, 1.99927], [2.821391, 2.821503, 9.996351], [2.821391, 2.821503, 17.993432], [1.410723, 1.410778, 3.998606], [1.410723, 1.410778, 11.995687], [1.410723, 1.410778, 19.992768], [4.232223, 1.410722, 3.998476], [4.232223, 1.410722, 11.995557], [4.232223, 1.410722, 19.992638], [1.410777, 4.232278, 3.998606], [1.410777, 4.232278, 11.995687], [1.410777, 4.232278, 19.992768], [4.232277, 4.232222, 3.998476], [4.232277, 4.232222, 11.995557], [4.232277, 4.232222, 19.992638], [5.642891, 5.642997, 5.997811], [5.642891, 5.642997, 13.994892], [2.821609, 2.821497, 5.997811], [2.821609, 2.821497, 13.994892], [2.821609, 2.821497, 21.991973], [-0.0, -0.0, -0.0], [-0.0, -0.0, 7.997081], [-0.0, -0.0, 15.994162], [2.8215, 2.8215, 7.997081], [2.8215, 2.8215, 15.994162], [-0.0, -0.0, 3.998541], [-0.0, -0.0, 11.995622], [-0.0, -0.0, 19.992703], [2.8215, 2.8215, 3.998541], [2.8215, 2.8215, 11.995622], [2.8215, 2.8215, 19.992703], [2.821574, 6e-06, 1.99927], [2.821574, 6e-06, 9.996351], [2.821574, 6e-06, 17.993432], [5.642926, 2.821506, 1.99927], [5.642926, 2.821506, 9.996351], [5.642926, 2.821506, 17.993432], [2.821426, 5.642994, 5.997811], [2.821426, 5.642994, 13.994892], [7.4e-05, 2.821494, 5.997811], [7.4e-05, 2.821494, 13.994892], [7.4e-05, 2.821494, 21.991973], [1.410542, 1.410984, 23.986409], [1.410542, 1.410984, 31.966242], [1.410542, 1.410984, 39.946075], [4.232042, 1.410516, 23.987453], [4.232042, 1.410516, 31.967286], [4.232042, 1.410516, 39.947119], [4.232042, 1.410516, 0.000522], [1.410958, 4.232484, 23.986409], [1.410958, 4.232484, 31.966242], [1.410958, 4.232484, 39.946075], [4.232458, 4.232016, 23.987453], [4.232458, 4.232016, 31.967286], [4.232458, 4.232016, 39.947119], [4.232458, 4.232016, 0.000522], [0.000791, 5.642948, 25.981889], [0.000791, 5.642948, 33.961722], [0.000791, 5.642948, 41.941555], [2.820709, 2.821448, 25.981889], [2.820709, 2.821448, 33.961722], [2.820709, 2.821448, 41.941555], [1.410542, 1.410984, 27.97737], [1.410542, 1.410984, 35.957203], [1.410542, 1.410984, 43.937036], [4.232042, 1.410516, 27.976326], [4.232042, 1.410516, 35.956159], [4.232042, 1.410516, 43.935992], [1.410958, 4.232484, 27.97737], [1.410958, 4.232484, 35.957203], [1.410958, 4.232484, 43.937036], [4.232458, 4.232016, 27.976326], [4.232458, 4.232016, 35.956159], [4.232458, 4.232016, 43.935992], [5.642209, 5.2e-05, 21.991973], [5.642209, 5.2e-05, 29.971806], [5.642209, 5.2e-05, 37.951639], [5.642209, 5.2e-05, 45.931472], [2.822291, 2.821552, 29.971806], [2.822291, 2.821552, 37.951639], [2.822291, 2.821552, 45.931472], [-0.0, -0.0, 23.986931], [-0.0, -0.0, 31.966764], [-0.0, -0.0, 39.946597], [2.8215, 2.8215, 23.986931], [2.8215, 2.8215, 31.966764], [2.8215, 2.8215, 39.946597], [2.8215, 2.8215, -0.0], [-0.0, -0.0, 27.976848], [-0.0, -0.0, 35.956681], [-0.0, -0.0, 43.936514], [2.8215, 2.8215, 27.976848], [2.8215, 2.8215, 35.956681], [2.8215, 2.8215, 43.936514], [2.821659, 5.642783, 25.981889], [2.821659, 5.642783, 33.961722], [2.821659, 5.642783, 41.941555], [5.642841, 2.821283, 25.981889], [5.642841, 2.821283, 33.961722], [5.642841, 2.821283, 41.941555], [2.821341, 0.000217, 21.991973], [2.821341, 0.000217, 29.971806], [2.821341, 0.000217, 37.951639], [2.821341, 0.000217, 45.931472], [0.000159, 2.821717, 29.971806], [0.000159, 2.821717, 37.951639], [0.000159, 2.821717, 45.931472]]}, "structure_after_relaxing_A": {"symbols": ["O", "O", "O", "O", "O", "O", "O", "O", "O", "O", "O", "O", "O", "O", "O", "O", "O", "O", "O", "O", "O", "O", "O", "O", "O", "O", "O", "O", "O", "O", "O", "O", "O", "Nb", "Nb", "Nb", "Nb", "Nb", "Nb", "Nb", "Nb", "Nb", "Nb", "Nb", "K", "K", "K", "K", "K", "K", "K", "K", "K", "K", "K", "O", "O", "O", "O", "O", "O", "O", "O", "O", "O", "O", "O", "O", "O", "O", "O", "O", "O", "O", "O", "O", "O", "O", "O", "O", "O", "O", "O", "O", "O", "O", "O", "O", "O", "O", "O", "O", "O", "O", "Ta", "Ta", "Ta", "Ta", "Ta", "Ta", "Ta", "Ta", "Ta", "Ta", "Ta", "Ta", "Ta", "K", "K", "K", "K", "K", "K", "K", "K", "K", "K", "K", "K", "K"], "cell": [[5.643, 0.0, 0.0], [0.0, 5.643, 0.0], [0.0, 0.0, 47.92643]], "positions": [[1.411799, 1.411811, 47.928599], [1.410723, 1.410778, 7.997016], [1.410735, 1.410767, 15.993684], [4.232223, 1.410722, 7.997146], [4.232227, 1.410726, 15.993791], [1.411853, 4.231245, 47.928599], [1.410777, 4.232278, 7.997016], [1.410789, 4.232289, 15.993684], [4.232277, 4.232222, 7.997146], [4.232281, 4.232218, 15.993791], [0.0001, 3e-06, 1.999948], [0.000109, 3e-06, 9.996351], [-1.6e-05, 3e-06, 17.993745], [2.821457, 2.821503, 1.997152], [2.821391, 2.821503, 9.996351], [2.821368, 2.821503, 17.993743], [1.410755, 1.410818, 3.999966], [1.410723, 1.410778, 11.995687], [1.410708, 1.41076, 19.991098], [4.232148, 1.410778, 3.999858], [4.232223, 1.410722, 11.995557], [4.232209, 1.410741, 19.990845], [1.410809, 4.232238, 3.999966], [1.410777, 4.232278, 11.995687], [1.410762, 4.232296, 19.991098], [4.232202, 4.232166, 3.999858], [4.232277, 4.232222, 11.995557], [4.232263, 4.232203, 19.990845], [5.642933, 5.642997, 5.998288], [5.642891, 5.642997, 13.994892], [2.821461, 2.821497, 5.997062], [2.821609, 2.821497, 13.994892], [2.821709, 2.821497, 21.992855], [-2e-06, 0.0, 0.001396], [0.0, 0.0, 7.997081], [-3e-06, 0.0, 15.994086], [2.8215, 2.8215, 7.997081], [2.821506, 2.8215, 15.994086], [-2.9e-05, 0.0, 3.999001], [0.0, 0.0, 11.995622], [-4.8e-05, 0.0, 19.992858], [2.821468, 2.8215, 3.997281], [2.8215, 2.8215, 11.995622], [2.82151, 2.8215, 19.992858], [2.821612, 6e-06, 2.003177], [2.821574, 6e-06, 9.996351], [2.821487, 6e-06, 17.992333], [5.642966, 2.821506, 2.003211], [5.642926, 2.821506, 9.996351], [5.642979, 2.821506, 17.99232], [2.821466, 5.642994, 5.998381], [2.821426, 5.642994, 13.994892], [-1.2e-05, 2.821494, 5.998379], [7.4e-05, 2.821494, 13.994892], [0.000137, 2.821494, 21.985621], [1.410546, 1.410976, 23.98546], [1.410542, 1.410984, 31.966242], [1.410635, 1.411026, 39.946606], [4.232043, 1.410517, 23.98576], [4.232042, 1.410516, 31.967286], [4.232052, 1.410558, 39.947224], [4.231077, 1.411551, 0.002402], [1.410962, 4.232492, 23.98546], [1.410958, 4.232484, 31.966242], [1.411051, 4.232442, 39.946606], [4.232459, 4.232015, 23.98576], [4.232458, 4.232016, 31.967286], [4.232468, 4.231974, 39.947224], [4.231493, 4.230981, 0.002402], [0.000284, 5.642948, 25.982273], [0.000791, 5.642948, 33.961722], [0.000359, 5.642948, 41.940596], [2.821248, 2.821448, 25.982279], [2.820709, 2.821448, 33.961722], [2.821348, 2.821448, 41.942129], [1.41059, 1.410984, 27.97685], [1.410542, 1.410984, 35.957203], [1.410686, 1.411026, 43.937892], [4.232089, 1.410521, 27.976334], [4.232042, 1.410516, 35.956159], [4.23211, 1.410548, 43.937508], [1.411006, 4.232484, 27.97685], [1.410958, 4.232484, 35.957203], [1.411102, 4.232442, 43.937892], [4.232505, 4.232011, 27.976334], [4.232458, 4.232016, 35.956159], [4.232526, 4.231984, 43.937508], [5.642919, 5.2e-05, 21.992863], [5.642588, 5.2e-05, 29.97196], [5.642209, 5.2e-05, 37.951639], [5.642936, 5.2e-05, 45.929468], [2.82189, 2.821552, 29.971957], [2.822291, 2.821552, 37.951639], [2.821734, 2.821552, 45.932288], [3.8e-05, 0.0, 23.987182], [0.0, 0.0, 31.966764], [3.5e-05, 0.0, 39.946139], [2.821484, 2.8215, 23.987183], [2.8215, 2.8215, 31.966764], [2.821564, 2.8215, 39.946689], [2.8216, 2.8215, 0.00116], [4.1e-05, 0.0, 27.976913], [0.0, 0.0, 35.956681], [0.000117, 0.0, 43.935106], [2.821546, 2.8215, 27.976918], [2.8215, 2.8215, 35.956681], [2.82161, 2.8215, 43.937115], [2.821583, 5.642783, 25.980969], [2.821659, 5.642783, 33.961722], [2.821618, 5.642783, 41.942154], [5.642979, 2.821283, 25.980948], [5.642841, 2.821283, 33.961722], [5.643064, 2.821283, 41.942142], [2.82156, 0.000217, 21.985633], [2.82149, 0.000217, 29.971614], [2.821341, 0.000217, 37.951639], [2.821573, 0.000217, 45.935544], [1e-05, 2.821717, 29.971611], [0.000159, 2.821717, 37.951639], [5.6e-05, 2.821717, 45.935519]]}}, "run_times": ["r²SCAN relaxation of a strained layer in the DFT code, 4 runs (20 atoms): 20 to 51 s each on 16 vCPUs (AMD EPYC, Intel Xeon).", "r²SCAN bands and permittivity of a strained layer in the DFT code, 2 runs (20 atoms): 50 to 53 s each on 16 vCPUs (AMD EPYC, Intel Xeon).", "r²SCAN, HSE06, dielectric-dependent hybrid and spin–orbit levels of a strained layer in the DFT code, 2 runs (20 atoms): 105 to 128 s each on 16 vCPUs (AMD EPYC, Intel Xeon).", "r²SCAN relaxation of the superlattice (120 atoms): 186 s on 16 vCPUs (Intel Xeon)."]}